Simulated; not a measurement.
{"formula": "Ca2YbSb2", "space_group": "P-3m1", "property": "electric field gradients and quadrupole couplings", "method": {"name": "r²SCAN+rVV10", "program": "dft", "known_error": "In our tests on 74 crystals, 83 quadrupole couplings of various elements lay typically 10% from the measured ones, and within 25% four times in five, though small ones can be far off."}, "notes": ["The gradients are for atoms at rest. Vzz is the tensor's principal value of largest size. A coupling is the size of eQVzz/h, for the isotope's tabulated quadrupole moment Q (Stone, IAEA, INDC(NDS)-0833, 2021).", "Spin–orbit coupling is left out, which can move the gradients at and beside Yb and Sb. In our tests it moved some heavy elements' by next to nothing, and Bi's in Bi₂Se₃ by over half.", "The remaining notes are on the crystal's structure and ground state.", "r²SCAN binds trivalent Yb too weakly, by about 0.6 eV for each Yb atom beyond its usual error, and divalent YbCl₂ by 0.4, in our tests against measurement.", "r²SCAN puts ytterbium's filled 4f states too high, so the real gap may be much wider than r²SCAN's.", "With spin–orbit coupling a gap in r²SCAN+rVV10 is usually too narrow, so it needn't be nearer the real one than the gap without."], "structure": {"cell": {"a": 5.091, "c": 7.269}, "sites": [["Ca", "2d", "1/3", "2/3", 0.3362], ["Yb", "1a", 0, 0, 0], ["Sb", "2d", "1/3", "2/3", 0.7833]], "relaxed_in": "r²SCAN+rVV10", "starting_structure": "a guess, made by putting other elements into another crystal's structure, and relaxing or resizing it with learned potentials"}, "values": {"sites": {"Ca": {"Vzz_1e21_V_per_m2": 0.89, "asymmetry": 0.0, "isotope": "43Ca", "quadrupole_coupling_size_MHz": 0.88, "highest_NQR_line_MHz": 0.189}, "Yb": {"Vzz_1e21_V_per_m2": null}, "Sb": {"Vzz_1e21_V_per_m2": 1.36, "asymmetry": 0.0, "Vzz_axis": "along c (towards a neighbouring Ca)", "isotope": "121Sb", "quadrupole_coupling_size_MHz": 17.8, "highest_NQR_line_MHz": 5.35}}}, "ground_state": {"method": "r²SCAN+rVV10", "program": "dft", "energy_above_hull_meV_per_atom": 87, "magnetic_order": "none"}, "notes_on_the_results": {"notes": ["In 10²¹ V/m², Vzz comes out as +3.14 (asymmetry 0.00) at Yb. That isn't given as a value, since the f shell may be partly filled, and this calculation can't be relied on for which of its orbitals are filled.", "By Löwdin's projections, Sb's p orbital along the axis of Vzz holds 1.38 electrons, and the two across it 1.40 each on average. These counts move charge from anions to cations, so they compare only between sites with like neighbours, and to about 0.03 electron. In our tests an imbalance of under 0.2 electron followed the gradient poorly.", "The remaining notes are on the crystal's structure and ground state.", "Spin–orbit coupling takes the ground state's density of states at the Fermi level from 0.00 to 4.69 per eV per atom."]}, "run_times": {"this_property": ["r²SCAN+rVV10 single point with electric field gradients (5 atoms, 288 k-points): 14 s on 4 vCPUs (AMD EPYC).", "r²SCAN+rVV10 single point (5 atoms, 288 k-points): 11 s on 4 vCPUs (AMD EPYC).", "Together these used 1.7 vCPU-minutes."]}}